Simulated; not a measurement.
{"formula": "Fr2Ga3", "space_group": "I4/mmm", "property": "refractive index and optical absorption", "method": {"name": "r²SCAN by independent particles, moved to HSE06's gap, without excitons, local fields, phonons or spin–orbit coupling", "program": "dft", "known_error": "In our tests on 54 crystals with direct gaps over 1.2 eV, it missed the refractive index measured below the gap by 3% on average, while Abbe numbers were about a quarter too high, and absorption near the edge was often only half the measured."}, "notes": ["Coordinates of k are in the reciprocal axes of the conventional cell.", "The remaining notes are on the crystal's structure and ground state.", "Nearly all the compounds of Fr from which the hull is built are copies of like elements' compounds, so a missing competing phase is likelier than usual."], "caution": "The crystal's structure or ground state is in some doubt; see the notes after the results.", "structure": {"cell": {"a": 6.247, "c": 17.586}, "sites": [["Fr", "4d", 0, 0.5, 0.25], ["Fr", "4e", 0, 0, 0.3919], ["Ga", "4e", 0, 0, 0.1163], ["Ga", "8i", 0.2914, 0, 0]], "relaxed_in": "r²SCAN", "starting_structure": "a guess, made by putting other elements into another crystal's structure, with its cell estimated from like compounds, by learned potentials and a fit to DFT's volumes"}, "values": {"refractive_index_at_long_wavelengths": 4.3, "electronic_permittivity": 18.5, "refractive_index_at_589_nm": 3.63, "refractive_index_at_589_nm_by_polarisation": {"across c": 3.79, "along c": 3.36}, "birefringence_at_long_wavelengths": 0.299, "birefringence_at_589_nm": 0.428, "abbe_number": null, "onset_of_direct_absorption_at_1_per_μm_eV": 0.73, "onset_above_band_gap_eV": 0.55, "onset_of_direct_absorption_at_10_per_μm_eV": 1.02, "direct_absorption_at_589_nm_per_μm": 72, "efficiency_of_an_ideal_solar_cell_0.5_μm_thick_by_direct_absorption_percent": 0.9}, "ground_state": {"method": "r²SCAN", "program": "dft", "energy_above_hull_meV_per_atom": 10, "magnetic_order": "none"}, "notes_on_the_results": {"notes": ["Every transition is moved up by 0.18 eV, which makes the least direct gap 0.36 eV, as in HSE06. The band gap in HSE06 is 0.19 eV, and without phonons nothing is absorbed between the two.", "The transition across r²SCAN's least direct gap, at the zone-boundary point k = (0.5, 0.5, 0.5), is forbidden or nearly so: its Kane energy 2|p|²/m is under 0.01 eV. The first transition at that point whose mean Kane energy is 1 eV or more lies 0.64 eV higher.", "Direct absorption that is under 1 per μm, but can still matter in a thick piece, begins at the least direct gap of 0.36 eV.", "Some polarisation reaches 1 per μm at 0.64 eV, and at 0.83 eV all of them do, a spread of 0.18 eV. By axis, it is first reached at 0.83 eV across c and 0.64 eV along c.", "Up to 7 eV, the mean ε₂, smoothed by 0.1 eV, has a peak of 27 at 2.0 eV.", "Light of 589 nm lies above the direct gap, so the index there is the real part of a complex one, which we haven't tested and which can change fast with the wavelength. The mean index doesn't rise from 656 nm to 486, where it is 4.77 and 2.80, so it has no Abbe number.", "Sunlight (AM1.5G) offers 69.0 mA/cm² above the band gap of 0.19 eV, of which a film 500 nm thick on a mirror, with no reflection at its front, absorbs 59.2 by direct transitions. With only the radiative loss of a perfect absorber with that gap, a film's efficiency would be 0.9%.", "The onsets share the error of HSE06's gap. In our tests on 27 semiconductors to which it gave under 1 eV, HSE06 missed the measured gap by 0.2 eV on average.", "The remaining notes are on the crystal's structure and ground state.", "In r²SCAN, a gap as narrow as this crystal's is often half the real one, or less."]}, "run_times": {"this_property": ["HSE06 single point with band energies, 3 runs (10 atoms, 32 k-points): from 23 s (bands at 10 k-points) to 26 s (bands at 9 k-points) on 32 vCPUs (Intel Xeon), summing to 73 s.", "r²SCAN single point with independent-particle optics, 2 runs (10 atoms, 100 k-points): 47 s (1 k-point for the optics, 14 empty bands) and 9.2 min (59 empty bands, k·p interpolation between the k-points) on 4 vCPUs (Intel Xeon).", "Together these used 79 vCPU-minutes."]}}